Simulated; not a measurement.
{"formula": "RbPtO2", "space_group": "Cmcm", "property": "band gap", "method": {"name": "HSE06, without phonons or spin–orbit coupling", "program": "dft", "known_error": "We have no test on such magnets, and in our tests on 44 magnetic insulators of 3d metals HSE06 missed the measured gap by 0.7 eV on average."}, "notes": ["Whether the gap is direct is judged in the zone of the magnetic cell, which is twice as large as the crystal's primitive cell and folds its bands.", "Spin–orbit coupling, which is left out, may change this gap.", "The remaining notes are on the crystal's structure and ground state.", "r²SCAN can choose the wrong magnetic order, or give one to a crystal that really has none."], "caution": "The crystal's structure or ground state is in some doubt; see the notes after the results.", "values": {"band_gap_eV": 1.66, "gap_type": "indirect, but nearly direct", "least_direct_gap_eV": 1.67, "band_gap_with_spin_orbit_eV": null, "sizes_of_the_largest_moments_within_atomic_spheres_μB": {"Pt": 0.33, "O": 0.24}}, "structure": {"cell": {"a": 4.854, "b": 11.909, "c": 6.059}, "sites": [["Rb", "4c", 0, 0.1949, 0.25], ["Pt", "4c", 0, 0.4973, 0.25], ["O", "8f", 0, 0.3944, 0.5052]], "relaxed_in": "r²SCAN", "starting_structure": "a calculated one from the Alexandria database"}, "ground_state": {"method": "r²SCAN", "program": "dft", "energy_above_hull_meV_per_atom": 10, "band_gap_eV": 0.62, "band_gap_with_spin_orbit_eV": 0.55, "magnetic_order": "antiferromagnetic"}, "notes_on_the_results": {"notes": ["HSE06 with spin–orbit coupling isn't set up here for magnets. The change that the coupling makes in r²SCAN would leave a gap of 1.59 eV, but what it does to this partly filled shell there needn't hold in HSE06.", "The remaining notes are on the crystal's structure and ground state.", "In its magnetic order, a distortion strains the crystal by up to 0.7% and shifts atoms by up to 0.01 Å, which is averaged out in the structure that is given."]}, "run_times": {"this_property": ["HSE06 single point with band energies (16 atoms, 36 k-points, bands at 10 k-points, spin-polarised): 57 s on 16 vCPUs (AMD EPYC)."]}}